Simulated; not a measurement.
{"material": "amorphous Ti₅₉Mo₂₇Pd₁₄", "nominal_atomic_percent": {"Mo": 27.0, "Pd": 14.0, "Ti": 59.0}, "how_its_cells_were_made": "The learned potential PET-MAD-S 1.6 cooled 6 melts of about 100 atoms (starting temperature 1600 to 1800 K) at 13 to 14 K/ps, with its pressure corrected to DFT's, to 45% of their starting temperature, and then to 300 K in a few ps. VASP, in r²SCAN at one k-point, without spin, then relaxed each glass's atoms and volume at 0 K. So fast a quench leaves more disorder than a real glass has, and the composition may really crystallise or unmix.", "cells": 4, "density": {"method": "The volume that VASP's r²SCAN gave after the learned potential's quench.", "known_error": "Against 31 measured amorphous metals it was 3% high on average, and its root-mean-square error in a change was 9%.", "g_per_cm3": 6.98}, "resistivity": {"method": "Calculated by the Kubo–Greenwood formula, in r²SCAN without spin, by our plane-wave PAW DFT code, at 500 eV on a shifted 3×3×3 mesh. The formula's delta function is broadened to a half-width of 0.1 eV at 1/e of its height. The cells' conductivities are averaged over the axes and then over the cells. The structure is VASP's relaxed one, with no thermal motion, so the temperature enters only by the Fermi function. Spin–orbit coupling, localisation beyond the cell, and a real sample's impurities, voids and surfaces are left out.", "known_error": "It narrowly missed our bar on 93 measured amorphous metals with under 40% of Mn, Fe and Co. It was about 10% low on average, and the root-mean-square error of the logarithm was 26% (32% among films), against 53% for one constant. By a split made afterwards, the 71 that are based on transition metals give 21% against 28%, with 83% of clearly different pairs in the right order, where our bar is 85%. All ten that measure over 300 µΩ cm came out at 0.4 to 0.7 of that. Only one of the 93 held nitrogen, and none was a boride or phosphide of an early transition metal.", "numerical_tests": "In tests on other cells, a 4×4×4 mesh moved seven resistivities by −2 to +7%. In PBEsol, 200 atoms moved three glasses' by about 1%, and raised a better conductor's by 19%. Our own sum on VASP's matrix elements agreed within 3% in three cells, in r²SCAN and PBEsol.", "cautions": ["Some of these results are doubtful; see the notes after them."], "at_300_k_microohm_cm": 156.0, "its_standard_error_over_the_cells": 3.0, "by_cell_microohm_cm": {"1": 153.0, "2": 155.0, "3": 152.0, "4": 165.0}, "at_other_broadenings_microohm_cm": {"0.05 eV": 160.0, "0.2 eV": 151.0, "0.4 eV": 143.0}, "notes_on_the_results": {"cautions": ["In cell 1, the program found no broadening at which the conductivity is level at 300 K.", "Among the checked alloys that were calculated at 100 to 200 µΩ cm, one constant did as well as this method (22%), so a small difference from another such alloy may not be real."]}}, "thermal_conductivity": {"method": "The electrons' part is from the same Kubo–Greenwood sums, in r²SCAN without spin, by our plane-wave PAW DFT code. The vibrations' part is by the harmonic theory of Allen and Feldman, in r²SCAN without spin, by our plane-wave PAW DFT code. That relaxed the atoms of cells 1 and 2 again, and found the force constants by perturbation theory, at 500 eV and Γ with the levels smeared by 0.2 eV. They were interpolated to 4×4×4 wavevectors, and the theory's delta function was given a standard deviation of 0.56 to 0.57 meV. The structure is frozen at every temperature. Anharmonicity and the long free paths of sound waves are left out.", "known_error": "It failed our check on 17 totals from laboratories, with a root-mean-square error of the logarithm of 44%, against 42% for a guess from one resistivity for all. Without one paper's three Fe–Sn films, whose values are indirect, those are 27 and 39%. By a split made afterwards, the seven non-magnetic ones, all bulk glasses of Zr or Pd, give 9 and 15%, but are too few to judge by. The electrons' part has the resistivity's error. In five non-magnetic glasses the vibrations' part was 0.4 to 0.8 of what the measured total leaves after the Wiedemann–Franz law. Only room temperature was compared.", "cautions": ["Some of these results are doubtful; see the notes after them."], "total_at_300_k_w_per_m_k": 5.43, "electrons_part_at_300_k_w_per_m_k": 4.71, "their_lorenz_number_v2_per_k2": 2.45e-08, "vibrations_part_at_300_k_w_per_m_k": 0.72, "total_by_temperature_w_per_m_k": {"100 K": 2.1, "150 K": 2.98, "200 K": 3.8, "250 K": 4.62, "300 K": 5.43, "400 K": 7.06, "500 K": 8.7, "600 K": 10.4}, "notes_on_the_results": {"cautions": ["In cell 1, some interpolated modes away from Γ are imaginary, and are left out."]}}, "thermopower": {"method": "The same Kubo–Greenwood sums, in r²SCAN without spin, by our plane-wave PAW DFT code.", "known_error": "It isn't converged in the mesh or the broadening, and halving or doubling that flipped its sign in about a third of 270 alloys. In three papers' nine glasses, eight of them based on Ca or Ga, its sign was right, and its root-mean-square error was 4 µV/K, against 6 for guessing zero. It didn't follow their changes with composition.", "at_300_k_microvolt_per_k": 1.2, "its_standard_error_over_the_cells": 1.0, "at_other_broadenings_microvolt_per_k": {"0.05 eV": 1.9, "0.2 eV": 0.9}}, "density_of_states": {"method": "Our sums over the same levels, in r²SCAN without spin, by our plane-wave PAW DFT code, each broadened by exp(−x²/s²) with s = 0.15 eV, and counting both spins.", "known_error": "It wasn't checked against measurements. A measured Sommerfeld coefficient is larger than the bare one, by the electrons' coupling to vibrations and spins.", "at_the_fermi_level_per_ev_and_atom": 1.0, "bare_sommerfeld_coefficient_mj_per_k2_and_mole_of_atoms": 2.4, "by_depth_below_the_fermi_level_per_ev_and_atom": {"0.5 eV": 1.19, "1 eV": 1.17, "1.5 eV": 1.09, "2 eV": 0.97, "2.5 eV": 0.93, "3 eV": 0.92, "3.5 eV": 0.82, "4 eV": 1.02, "4.5 eV": 1.24, "5 eV": 0.63, "5.5 eV": 0.12, "6 eV": 0.09, "6.5 eV": 0.06, "7 eV": 0.01, "7.5 eV": 0.0, "8 eV": 0.0}}, "thermodynamics": {"method": "Our harmonic sums over the modes of cells 1 and 2, in r²SCAN without spin, by our plane-wave PAW DFT code, at constant volume and with no part for electrons or spins.", "known_error": "They weren't checked against measurements. They leave out anharmonicity, expansion, the glass transition and the configurational entropy.", "heat_capacity_j_per_g_k": {"100 K": 0.224, "150 K": 0.286, "200 K": 0.315, "250 K": 0.33, "300 K": 0.339, "400 K": 0.349, "500 K": 0.353, "600 K": 0.355}, "vibrational_entropy_at_300_k_j_per_k_and_mole_of_atoms": 33.4, "zero_point_energy_mev_per_atom": 31.7}, "notes_on_the_results": {"remarks": ["2 of the 6 melts ended with crystallites or stacked layers, and are left out."]}, "run_times": ["r²SCAN ground state and Kubo–Greenwood sums in our DFT code, 4 runs (100 atoms): 374 to 405 s each on 16 vCPUs (AMD EPYC).", "r²SCAN relaxation, perturbation theory and Allen–Feldman sums in our DFT code, 2 runs (100 atoms): 832 to 929 s each on 16 vCPUs (AMD EPYC)."]}